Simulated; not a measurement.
{"formula": "Au2O3", "space_group": "Fdd2", "property": "point defect", "of": {"defect": "interstitial O"}, "method": {"name": "r²SCAN supercell at one k-point, searched from several starting structures in PBEsol, corrected for its size, and set against HSE06's band edges", "program": "VASP 6.6.1, with our DFT code for the band edges and the permittivity, and pydefect 0.10.1 for the correction", "known_error": "This sort of defect wasn't checked systematically, but donors' levels deeper than 0.1 eV were 0.4 eV from measured ones on average, and anion vacancies' 0.6 eV; formation energies were 0.5 eV off for Schottky and Frenkel pairs, nearly all in halides, and a like calculation of neutral oxygen vacancies was 0.8 eV off."}, "notes": ["Charges from +2 to −2 were calculated, in a supercell of 80 atoms whose images lie 10.5 Å apart. There, at one mean-value k-point, away from Γ, VASP relaxed 21 defect structures with PBEsol, and then, with r²SCAN, the best at each charge that the defect held. A relaxation stops, often at its first step in the second functional, once it is predicted to gain under 4 meV more in the first or 8 meV in the second, and that gain is counted. One that runs out of steps may have up to 50 meV left. The size correction (after Kumagai and Oba) uses a static permittivity of 6.1 to 11.2 by axis.", "The remaining notes are on the crystal's structure and ground state.", "In our tests on compounds of Rh, Ir, Pd, Pt or Au with oxygen or a halogen, the gap in r²SCAN was typically 30 to 50% narrower than HSE06's, which may itself be too wide."], "caution": "Some of these results are doubtful; see the notes after them.", "values": {"host_band_gap_eV": 2.52, "stable_charges": [1, 0], "transition_levels": [{"charges": "+1/0", "above_valence_band_eV": 0.37, "below_conduction_band_eV": 2.14}], "formation_energy_with_fermi_level_at_valence_band_top_eV": {"+1": 1.36, "0": 1.73}, "formation_energy_with_fermi_level_in_mid_gap_eV": 1.73, "growth_for_these_energies": {"chemical_potentials_from_elements_at_0_K_eV": {"O": -0.24}, "in_equilibrium_with": ["elemental Au"]}, "unpaired_electrons": {"+1": 1, "0": 0}, "capture_of_a_carrier": {"charge_before": 1, "captures": "electron", "zero_phonon_line_eV": 2.14, "relaxation_energy_eV": 0.75, "mean_phonon_energy_meV": 25, "huang_rhys_factor": 29.9, "classical_barrier_to_nonradiative_capture_eV": 0.64, "emission_peak_if_radiative_eV": 1.39, "emission_width_at_300_K_eV": 0.48}}, "structure": {"cell": {"a": 10.539, "b": 12.871, "c": 3.907}, "sites": [["Au", "16b", 0.1168, 0.2045, 0], ["O", "8a", 0, 0, 0.0648], ["O", "16b", 0.0188, 0.3321, 0.1348]], "relaxed_in": "r²SCAN", "starting_structure": "a measured one from the Crystallography Open Database"}, "ground_state": {"method": "r²SCAN", "program": "our DFT code", "energy_above_hull_meV_per_atom": 0, "magnetic_order": "none"}, "notes_on_the_results": {"notes": ["Aligned by the mean electrostatic potential, HSE06's valence-band top lies 0.88 eV below r²SCAN's, and its conduction-band bottom 0.39 eV above r²SCAN's, whose gap is 1.25 eV with the supercell's settings. These values leave out spin–orbit coupling, which narrows the ground state's gap by 0.02 eV. Unless it is said below, a deep level stays put while those edges move, so its depth changes by that edge's shift.", "At a charge of 0, it has 1 O at 1.41 Å, and one O atom has moved 0.8 Å away from it. At a charge of +1, with one unpaired electron and 43% of the atoms' spin on one O, it has 1 O at 1.39 Å.", "By these energies the crystal can't form from O₂ at 1000 K and 1 bar (−1.10 eV for O), so the growth that needs the least of that gas is taken, whether or not it is the best. From its element at 0 K, whatever else that would form, it costs 0.24 eV less.", "At a charge of +1 the defect can capture an electron from the conduction-band bottom, which frees 2.14 eV. The atoms then move, by 6.1 amu^½ Å in mass-weighted distance, and give 0.75 eV to phonons, so the emission peaks at 1.39 eV. Of that relaxation, 0.03 eV is the correction for the cell's size, mostly for the ions' polarisation beyond it. The motion and its forces are only those within the cell. By the forces that set off that motion, the phonons' mean energy is 25 meV, and so the Huang–Rhys factor is 30. That makes the band 0.32 eV wide at half its height in the cold, and 0.48 eV at 300 K. The two states' parabolas cross 0.64 eV up, which is the classical barrier to capture without light. Any error in HSE06's gap passes into these energies. Stiff modes rule the phonons' mean energy, so the Huang–Rhys factor is a lower bound. In our tests in GaN, this method's emission peaks were 0.15 to 0.9 eV too low.", "With the Fermi level at the valence-band top, the formation energy is 2.88 eV at a charge of +2, 5.51 eV at −1 and 8.53 eV at −2. By these runs those charges are never stable, and in a larger cell the defect may not keep them.", "The level (+1/0) lies inside r²SCAN's own valence band, and would leave the gap if it moved with that edge to HSE06's. Each charge's spin was chosen at a k-point that splits degenerate levels, and in PBEsol unless another came close there, so a higher one may be the true one. Only its likeliest places were calculated, so a lower one may have been missed. Only the nearest neighbours are listed, so longer bonds may be left out. HSE06 often makes so wide a gap too narrow, by a few tenths of an eV or, in the widest, by over 2 eV, so levels may lie further from one edge or both than is given, and one just inside the true gap may be missed. The edges' error also passes into the formation energies of charged states, and of those with a shallow or localised carrier."]}, "run_times": {"this_property": ["Our DFT code, r²SCAN single point (10 atoms, 81 k-points): 7 s on 4 vCPUs (AMD EPYC).", "Our DFT code, HSE06 single point with band energies (10 atoms, 162 k-points, bands at 3 k-points): 98 s on 16 vCPUs (AMD EPYC).", "Our DFT code, r²SCAN single point with band energies (10 atoms, 192 k-points, bands at 4 k-points): 13 s on 4 vCPUs (AMD EPYC).", "Our DFT code, r²SCAN DFPT Γ-point phonons, permittivity and Born charges with their ground state (10 atoms, 160 k-points, further k-points of its own for the field's response): 37 s on 16 vCPUs (AMD EPYC).", "pydefect, finite-size charge corrections, 18 runs: 2 to 3 s each on 4 vCPUs (AMD EPYC), summing to 40 s.", "Its runs, timed or not, include those on the perfect crystal, and any on an element, but not those behind its hull of competing phases."]}}